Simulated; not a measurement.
{"formula": "Mg3PdAu4", "space_group": "P4/mmm", "property": "plasma frequency and Fermi velocity", "method": {"name": "r²SCAN", "program": "The DFT code and BoltzTraP2 26.3.1", "known_error": "In our tests on 28 metals, its plasma frequencies missed the measured ones by 13% in the median and were mostly too high, most of all in the magnets Fe and FeSn, at 1.7 and 2.6 times the measured."}, "notes": ["BoltzTraP2 interpolated the bands from 360 irreducible k-points. The sums over the Fermi surface are at 300 K, without spin–orbit coupling. The plasma frequency is Drude's, unscreened. All electrons are taken to have one mean free path λ, which isn't calculated. Correlations that make electrons heavier are left out."], "values": {"plasma_frequency_eV": 7.0, "rms_fermi_velocity_1e5_m_per_s": 10.3, "resistivity_times_mean_free_path_1e-16_ohm_m2": 10.8, "lowest_plasma_frequency_eV": 6.33, "highest_plasma_frequency_eV": 7.31, "resistivity_times_mean_free_path_along_best_axis_1e-16_ohm_m2": 10.1, "resistivity_times_mean_free_path_along_worst_axis_1e-16_ohm_m2": 12.6}, "structure": {"cell": {"a": 4.33, "c": 7.24}, "sites": [["Mg", "1a", 0, 0, 0], ["Mg", "1b", 0, 0, 0.5], ["Mg", "1c", 0.5, 0.5, 0], ["Pd", "1d", 0.5, 0.5, 0.5], ["Au", "4i", 0, 0.5, 0.245]], "relaxed_in": "r²SCAN", "starting_structure": "a calculated one from the Alexandria database"}, "ground_state": {"method": "r²SCAN", "program": "dft", "energy_above_hull_meV_per_atom": 43, "magnetic_order": "none"}, "notes_on_the_results": {"notes": ["The plasma frequency is 7.31 eV in the ab plane and 6.33 along c, with a root mean square of 7.00. On their own k-mesh, these sums have 0.30 states per eV and atom at the Fermi level.", "The resistivity times λ is 10.1 × 10⁻¹⁶ Ω m² in the ab plane and 12.6 along c, with a harmonic mean of 10.8.", "The remaining notes are on the crystal's structure and ground state.", "The crystal's relaxation began in space group Pmma with 16 atoms in the primitive cell, and ended within 0.03 Å of the higher symmetry of space group P4/mmm."]}, "run_times": {"this_property": ["r²SCAN single point with band energies, 2 runs (8 atoms, 384 k-points): 12 s (bands at 65 k-points) and 32 s (bands at 147 k-points) on 4 vCPUs.", "r²SCAN single point with band energies, 3 runs (8 atoms, 384 k-points): from 10 s (bands at 360 k-points) to 18 s (bands at 320 k-points) on 16 vCPUs (Intel Xeon), summing to 41 s.", "BoltzTraP2, band interpolation and Boltzmann transport, 3 runs (8 atoms, 6 bands): from 12 s (65 irreducible k-points) to 14 s (147 irreducible k-points) on 4 vCPUs (Intel Xeon), summing to 38 s.", "Together these used 16 vCPU-minutes."]}}